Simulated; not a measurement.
{"formula": "SrClF", "space_group": "P4/nmm", "property": "point defect", "of": {"defect": "O on F's site"}, "method": {"name": "r²SCAN supercell at one k-point, searched from several starting structures in PBEsol, corrected for its size, and set against HSE06's band edges", "program": "VASP 6.6.1, with our DFT code for the band edges and the permittivity, and pydefect 0.10.1 for the correction", "known_error": "Twenty-four acceptors' levels were 0.26 eV from measured ones on average, and mostly too deep; formation energies were 0.5 eV off for Schottky and Frenkel pairs, nearly all in halides, and a like calculation of neutral oxygen vacancies was 0.8 eV off."}, "notes": ["The remaining notes are on the crystal's structure and ground state.", "The gap of a halide in r²SCAN is typically 25 to 35% too narrow, by our tests."], "caution": "Some of these results are doubtful; see the notes after them.", "structure": {"origin_choice": 2, "cell": {"a": 4.124, "c": 6.98}, "sites": [["Sr", "2c", 0.25, 0.25, 0.2002], ["Cl", "2c", 0.25, 0.25, 0.6453], ["F", "2a", 0.75, 0.25, 0]], "relaxed_in": "r²SCAN", "starting_structure": "a measured one from the Crystallography Open Database"}, "values": {"host_band_gap_eV": 7.37, "stable_charges": [2, 1, 0, -1], "transition_levels": [{"charges": "+2/+1", "above_valence_band_eV": 0.33, "below_conduction_band_eV": 7.04}, {"charges": "+1/0", "above_valence_band_eV": 1.87, "below_conduction_band_eV": 5.49}, {"charges": "0/-1", "above_valence_band_eV": 2.55, "below_conduction_band_eV": 4.82}], "formation_energy_with_fermi_level_at_valence_band_top_eV": {"+2": -0.93, "+1": -0.6, "0": 1.28, "-1": 3.83}, "formation_energy_with_fermi_level_in_mid_gap_eV": 0.15, "growth_for_these_energies": {"favours_the_defect": "most", "chemical_potentials_from_elements_at_0_K_eV": {"O": -1.1, "F": -4.03}, "in_equilibrium_with": ["O₂ gas at 1000 K and 1 bar", "solid SrO from the Materials Project", "solid Sr₄OCl₆ from the Materials Project"]}, "unpaired_electrons": {"+2": 1, "+1": 0, "0": 1, "-1": 0}, "capture_of_a_carrier": {"charge_before": 0, "captures": "electron", "zero_phonon_line_eV": 4.82, "relaxation_energy_eV": 1.46, "mean_phonon_energy_meV": 26, "huang_rhys_factor": 56.3, "classical_barrier_to_nonradiative_capture_eV": 1.92, "emission_peak_if_radiative_eV": 3.35, "emission_width_at_300_K_eV": 0.67}}, "ground_state": {"method": "r²SCAN", "program": "our DFT code", "energy_above_hull_meV_per_atom": 0, "magnetic_order": "none"}, "notes_on_the_results": {"notes": ["Charges from +3 to −1 were calculated, in a supercell of 48 atoms whose images lie 10.8 Å apart. There, at one mean-value k-point, away from Γ, VASP relaxed 20 defect structures with PBEsol, and then, with r²SCAN, the best at each charge that the defect held. A relaxation stops, often at its first step in the second functional, once it is predicted to gain under 4 meV more in the first or 8 meV in the second, and that gain is counted. One that runs out of steps may have up to 50 meV left. The size correction (after Kumagai and Oba) uses a static permittivity of 8.1.", "Aligned by the mean electrostatic potential, HSE06's valence-band top lies 0.60 eV below r²SCAN's, and its conduction-band bottom 0.26 eV above r²SCAN's, whose gap is 6.51 eV with the supercell's settings. Unless it is said below, a deep level stays put while those edges move, so its depth changes by that edge's shift.", "At a charge of −1, it has 4 Sr at 2.35 Å and 4 F at 2.99 Å, where F had 4 Sr at 2.49 Å and 4 F at 2.92 Å. At a charge of 0, with one unpaired electron and 86% of the atoms' spin on one O, it has 4 Sr at 2.48 to 2.66 Å, 4 F at 2.89 to 3.02 Å and 1 Cl at 2.98 Å, where F had 4 Sr at 2.49 Å and 4 F at 2.92 Å. At a charge of +1, it has 1 Cl at 1.67 Å, 3 Sr at 2.48 to 2.66 Å and 2 F at 2.68 Å, where F had 4 Sr at 2.49 Å and 4 F at 2.92 Å (of which 1 Sr is now 3.98 Å away and 2 F are now 3.66 Å away), and lies 1.3 Å off the site. At a charge of +2, with one unpaired electron and 70% of the atoms' spin on one O and one Cl, it has 1 Cl at 1.60 Å, 2 Sr at 2.50 to 2.61 Å and 2 F at 2.72 to 2.88 Å, where F had 4 Sr at 2.49 Å and 4 F at 2.92 Å (of which 2 Sr are now 3.41 to 4.49 Å away and 2 F are now 3.92 to 4.05 Å away), and lies 1.9 Å off the site.", "At a charge of 0 the defect can capture an electron from the conduction-band bottom, which frees 4.82 eV. The atoms then move, by 4.0 amu^½ Å in mass-weighted distance, and give 1.46 eV to phonons, so the emission peaks at 3.35 eV. Of that relaxation, 0.48 eV is the correction for the cell's size, mostly for the ions' polarisation beyond it. The motion and its forces are only those within the cell. By the forces that set off that motion, the phonons' mean energy is 26 meV, and so the Huang–Rhys factor is 56. That makes the band 0.46 eV wide at half its height in the cold, and 0.67 eV at 300 K. The two states' parabolas cross 1.9 eV up, which is the classical barrier to capture without light. Any error in HSE06's gap passes into these energies. Stiff modes rule the phonons' mean energy, so the Huang–Rhys factor is a lower bound. In our tests in GaN, this method's emission peaks were 0.15 to 0.9 eV too low.", "These numbers aren't settled, and are only for information. With the Fermi level at the valence-band top, the formation energy came out at 0.88 eV at a charge of +3.", "Cl₂, F₂ and O₂ are taken as no richer than at 1000 K and 1 bar, and all else is at 0 K. With the Fermi level less than 0.60 eV above the valence-band top, or less than 3.54 eV below the conduction-band bottom, its energy is below zero, so it would form until it had pushed the Fermi level back.", "The level (+2/+1) lies inside r²SCAN's own valence band, and would leave the gap if it moved with that edge to HSE06's. By this method, the last hole at a charge of +2 is bound hardly more deeply, if at all, than one that traps itself in the perfect crystal, which gains 1.19 eV with its self-interaction avoided. So it may belong or pass to the host, and that charge may not be stable. Only the nearest neighbours are listed, so longer bonds may be left out. HSE06 often makes so wide a gap too narrow, by a few tenths of an eV or, in the widest, by over 2 eV, so levels may lie further from one edge or both than is given, and one just inside the true gap may be missed. The edges' error also passes into the formation energies of charged states, and of those with a shallow or localised carrier."]}, "run_times": {"this_property": ["Our DFT code, r²SCAN single point (6 atoms, 72 k-points): 8 s on 4 vCPUs (Intel Xeon).", "Our DFT code, HSE06 single point (6 atoms, 75 k-points): 8 s on 16 vCPUs (Intel Xeon).", "Our DFT code, r²SCAN single point with band energies (6 atoms, 245 k-points, bands at 4 k-points): 9 s on 4 vCPUs (Intel Xeon).", "Our DFT code, r²SCAN DFPT Γ-point phonons, permittivity and Born charges with their ground state (6 atoms, 72 k-points, further k-points of its own for the field's response): 15 s on 4 vCPUs (AMD EPYC).", "pydefect, finite-size charge corrections, 23 runs: 2 to 4 s each on 4 vCPUs (AMD EPYC), summing to 60 s.", "Its runs, timed or not, include those on the perfect crystal, and any on an element, but not those behind its hull of competing phases."]}}